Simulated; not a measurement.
{"formula": "WMnRuGa", "space_group": "F-43m", "property": "plasma frequency and Fermi velocity", "method": {"name": "r²SCAN", "program": "The DFT code and BoltzTraP2 26.3.1", "known_error": "In our tests on 28 metals, its plasma frequencies missed the measured ones by 13% in the median and were mostly too high, most of all in the magnets Fe and FeSn, at 1.7 and 2.6 times the measured."}, "notes": ["BoltzTraP2 interpolated the bands from 328 irreducible k-points. The sums over the Fermi surface are at 300 K, without spin–orbit coupling. The plasma frequency is Drude's, unscreened. All electrons are taken to have one mean free path λ, which isn't calculated. Correlations that make electrons heavier are left out."], "structure": {"cell": {"a": 5.985}, "sites": [["W", "4a", 0, 0, 0], ["Mn", "4c", 0.25, 0.25, 0.25], ["Ru", "4d", 0.75, 0.75, 0.75], ["Ga", "4b", 0.5, 0.5, 0.5]], "relaxed_in": "r²SCAN", "starting_structure": "a calculated one from the Open Quantum Materials Database"}, "values": {"plasma_frequency_eV": 2.42, "rms_fermi_velocity_1e5_m_per_s": 4.77, "resistivity_times_mean_free_path_1e-16_ohm_m2": 41.9}, "ground_state": {"method": "r²SCAN", "program": "dft", "energy_above_hull_meV_per_atom": 166, "magnetic_order": "none"}, "notes_on_the_results": {"notes": ["On their own k-mesh, these sums have 0.13 states per eV and atom at the Fermi level."]}, "run_times": {"this_property": ["r²SCAN single point with band energies, 5 runs (4 atoms, 9×9×9 k-mesh): from 9 s (bands at 56 k-points) to 20 s (bands at 320 k-points) on 4 vCPUs (Intel Xeon), summing to 78 s.", "BoltzTraP2, band interpolation and Boltzmann transport, 3 runs (4 atoms, 4 bands): from 4 s (56 irreducible k-points) to 5 s (328 irreducible k-points) on 4 vCPUs (AMD EPYC), summing to 13 s.", "Together these used 6.1 vCPU-minutes."]}}